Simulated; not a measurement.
{"formula": "Al8SbAs7", "space_group": "F-43m", "property": "effective masses", "method": {"name": "r²SCAN without spin–orbit coupling or phonons, as the bare bands' conductivity masses, averaged over each edge's carriers at 300 K", "program": "The DFT code and BoltzTraP2 26.3.1", "known_error": "In our tests against HSE06 with spin–orbit coupling, r²SCAN's mean masses were 8% off for the electrons of 12 semiconductors and 13% off for the holes of nine, which were mostly too light."}, "notes": ["The distance to the next band is the least at one k-point, among the states within 0.1 eV of the edge.", "Spin–orbit coupling on its heavy atoms can change the masses markedly.", "Spin–orbit coupling splits a degenerate valence top, and in our tests on nine cubic crystals made the holes' density-of-states mass 1.8 times lighter.", "The calculated cell is nearly 8 copies of a smaller one. That folds the bands, so the next band can be the same one, brought from another wavevector.", "The remaining notes are on the crystal's structure and ground state.", "The gap in r²SCAN is typically 20 to 30% too narrow, by our tests.", "With spin–orbit coupling a gap in r²SCAN is usually too narrow, so it needn't be nearer the real one than the gap without."], "values": {"electron_mass_mₑ": 0.29, "electron_density_of_states_mass_mₑ": 0.28, "effective_density_of_conduction_states_at_300_K_per_cm3": 3.6e+18, "distance_to_the_next_conduction_band_eV": 0.26, "hole_mass_mₑ": 0.5, "hole_density_of_states_mass_mₑ": 1.6, "effective_density_of_valence_states_at_300_K_per_cm3": 5.1e+19, "distance_to_the_next_valence_band_eV": 0.0}, "structure": {"cell": {"a": 11.485}, "sites": [["Al", "16e", 0.13, 0.13, 0.13], ["Al", "16e", 0.6246, 0.6246, 0.6246], ["Sb", "4a", 0, 0, 0], ["As", "4b", 0.5, 0.5, 0.5], ["As", "24g", 0.5004, 0.25, 0.25]], "relaxed_in": "r²SCAN", "starting_structure": "an ordered model of a disordered alloy, made by putting other elements into a structure from the Materials Project or the Crystallography Open Database and relaxing it with the learned potential PET-OMat"}, "ground_state": {"method": "r²SCAN", "program": "dft", "energy_above_hull_meV_per_atom": 20, "magnetic_order": "none"}, "notes_on_the_results": {"notes": ["Three bands meet at the valence top."]}, "run_times": {"this_property": ["r²SCAN single point with band energies (16 atoms, 3×3×3 k-mesh, bands at 10 k-points): 9 s on 4 vCPUs (AMD EPYC).", "r²SCAN single point with band energies, 5 runs (16 atoms, 3×3×3 k-mesh): from 12 s (bands at 49 k-points) to 33 s (bands at 320 k-points) on 16 vCPUs (AMD EPYC), summing to 2.0 min.", "BoltzTraP2, band interpolation and Boltzmann transport (16 atoms, 6 bands, 345 irreducible k-points): 5 s on 4 vCPUs (Intel Xeon).", "Together these used 33 vCPU-minutes."]}}